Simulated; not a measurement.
{"formula": "AcAlNpO6", "space_group": "P312", "property": "relaxed structure and formation energy", "method": {"name": "r²SCAN", "program": "dft", "known_error": "On compounds of Pa to Cm in our tests, with or without rVV10, it missed over 50 measured formation enthalpies by 0.07 to 0.08 eV per atom and 147 volumes by 2.2% on average."}, "notes": ["A learned potential took the relaxation's first steps, and DFT finished it. No distortion of lower symmetry was looked for, except any that an order of spins or orbitals brings, so the crystal may be unstable against one.", "The values with spin–orbit coupling rest on a further run, with no atom moved and the spins started along c. All the others leave it out. With Pa to Cm we haven't tested the coupling's effect on the formation energy against measurement, and it can differ much between functionals and between programs.", "The hull is built from a list of measured and predicted phases of these elements, in the same method. Most of those were relaxed by a learned potential and then loosely by DFT, which in a few left the potential's cell as it was.", "In our tests the cohesive energies of Th to Cm missed by up to 1 eV per atom.", "The formation energy is relative to fcc Al, fcc Ac, α-Np and O₂ molecules.", "Our list of phases has no other structure of this formula, so none was compared.", "A partly filled 5f shell has several states in r²SCAN, and a calculation can end in one that is up to 0.1 eV per atom above the lowest, with another gap and another ranking of the magnetic orders.", "The moments on neptunium are the spins alone, without the orbital moment, which opposes the spin and is usually as large or larger. The real moments on neptunium, and their order, may be quite different, or they may vanish.", "Actinium and neptunium have no stable isotopes, so this crystal is radioactive.", "With spin–orbit coupling a gap in r²SCAN is usually too narrow, so it needn't be nearer the real one than the gap without.", "r²SCAN can choose the wrong magnetic order, or give one to a crystal that really has none."], "caution": "Some of these results are doubtful; see the notes after them.", "values": {"formation_energy_eV_per_atom": -3.318, "energy_above_hull_meV_per_atom": 1, "cohesive_energy_eV_per_atom": 6.49, "band_gap_eV": 2.02, "gap_is_direct": false, "least_direct_gap_eV": 2.04, "density_g_per_cm3": 7.46, "volume_Å3_per_atom": 14.51, "magnetic_order": "ferromagnetic", "kind_of_order_is_decided_in_this_method": false, "net_moment_μB_per_formula_unit": 1.0, "formation_energy_with_spin_orbit_eV_per_atom": -3.351, "band_gap_with_spin_orbit_eV": 1.76, "dimensions_of_bonding": 3, "is_polar": false, "nearest_neighbours_Å": {"Al–O": 1.93, "Np–O": 2.06, "Ac–O": 2.54}, "neighbours": {"Al": "6 O at 1.93 Å [AlO₆ octahedron, angles 84 to 95°]", "Ac": "6 O at 2.54 Å [AcO₆ octahedron, angles 84 to 99°]", "Np": "6 O at 2.06 Å [NpO₆ octahedron, angles 77 to 95°]", "O": "1 Al at 1.93 Å, 1 Np at 2.06 Å and 1 Ac at 2.54 Å"}, "shortest_distances_of_other_pairs_Å": {"Al–Np": 3.05}, "lowest_mixture_of_other_formulas": [{"formula": "AcAlO3", "space_group": "Pm-3m", "share_of_atoms": 0.556, "formation_energy_eV_per_atom": -3.597, "structure_is_from": "the Materials Project"}, {"formula": "NpO3", "space_group": "I4/mcm", "share_of_atoms": 0.444, "formation_energy_eV_per_atom": -2.971, "structure_is_by_analogy": true}], "energy_above_that_mixture_meV_per_atom": 1}, "structure": {"cell": {"a": 5.276, "c": 5.418}, "sites": [["Al", "1a", 0, 0, 0], ["Ac", "1d", "1/3", "2/3", 0.5], ["Np", "1e", "2/3", "1/3", 0], ["O", "6l", 0.3145, 0.028, 0.2022]], "relaxed_in": "r²SCAN", "before_relaxation": {"source": "a calculated one from the Alexandria database", "space_group": "P312", "cell": {"a": 5.314, "c": 5.433}, "sites": [["Al", "1a", 0, 0, 0], ["Ac", "1d", "1/3", "2/3", 0.5], ["Np", "1e", "2/3", "1/3", 0], ["O", "6l", 0.3154, 0.0272, 0.2032]]}}, "notes_on_the_results": {"notes": ["Another state ties with parallel spins, which are shown by convention.", "The lowest orders that were compared lie within 1 meV per magnetic atom of each other, so in this method the crystal would order only below about 10 K, if at all, unless other pairs of spins couple more strongly.", "Through its 6 O, Al shares edges with 3 Np, and corners with 6 Ac. Through its 6 O, Ac shares corners with 6 Al and 6 Np. Through its 6 O, Np shares edges with 3 Al, and corners with 6 Ac.", "The magnetic order is undecided, since the lowest states are too close to rank with confidence.", "The gap depends on the order: in r²SCAN and on the same k-points, another state, with opposed spins and no net moment, has a gap that is 0.10 eV wider.", "The band gap is indirect, from Γ to a point near k = (0.17, 0.12, 0). Both edges of the gap belong to the majority spin. The least direct gap within one spin lies at a point near k = (0.17, 0.12, 0). r²SCAN puts the filled 5f levels of neptunium too high and the empty ones too low, so the real gap may be much wider than r²SCAN's, as it was by 1.5 to 2 eV in our tests of three dioxides. Here k is in the reciprocal axes of the conventional cell."]}, "run_times": {"relaxation_and_ground_state": ["The learned potential PET-OMat, first guess at the structure, which DFT may not use (9 atoms): 13 s on 4 vCPUs (AMD EPYC).", "r²SCAN single point, 9 runs: from 8 s (9 atoms, 4×4×4 k-mesh, light settings) to 69 s (9 atoms, 384 k-points, spin-polarised) on 4 vCPUs (Intel Xeon), summing to 5.5 min.", "r²SCAN single point, 4 runs (18 atoms, spin-polarised): from 10 s (32 k-points, light settings) to 25 s (192 k-points) on 16 vCPUs, summing to 72 s.", "r²SCAN relaxation (9 atoms, 81 k-points, spin-polarised, 5 steps): 87 s on 4 vCPUs (Intel Xeon).", "r²SCAN single point with band energies (9 atoms, 384 k-points, bands at 67 k-points, spin-polarised): 33 s on 16 vCPUs (Intel Xeon).", "r²SCAN single point with band energies, 2 runs (9 atoms, spin-polarised): 30 s (4×4×4 k-mesh, bands at 14 k-points) and 89 s (384 k-points, bands at 27 k-points) on 4 vCPUs (Intel Xeon).", "r²SCAN+SOC single point with band energies (9 atoms, 4×4×4 k-mesh, bands at 14 k-points): 1.8 min on 4 vCPUs (Intel Xeon).", "r²SCAN+SOC single point with band energies (9 atoms, 4×4×4 k-mesh, with a search for the band edges over many further k-points): 76 s on 16 vCPUs (AMD EPYC).", "Together these used 92 vCPU-minutes."]}}